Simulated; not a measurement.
{"formula": "Cu6Hg3As4S12", "space_group": "R3", "property": "point defect", "of": {"defect": "Cu vacancy", "site": ["Cu", "9b", 0.0347, 0.5964, 0]}, "method": {"name": "DD-RSH-CAM supercell at one k-point, with the atoms held where r²SCAN left them after a search in PBEsol, and corrected for its size", "program": "VASP 6.6.1, with our DFT code for the band gap and the permittivities, and pydefect 0.10.1 for the correction"}, "notes": ["Charges from +1 to −1 were calculated, in a supercell of 50 atoms whose images lie 10.1 Å apart. There, at one mean-value k-point, away from Γ, VASP relaxed eight defect structures with PBEsol, and then, with r²SCAN, the best at each charge that the defect held. A relaxation stops, often at its first step in the second functional, once it is predicted to gain under 4 meV more in the first or 8 meV in the second, and that gain is counted. One that runs out of steps may have up to 50 meV left. The size correction (after Kumagai and Oba) uses a static permittivity of 15.3 to 15.5 by axis, from our DFT code's perturbation theory with r²SCAN. That functional gives this crystal a direct gap of only 0.53 eV, so the permittivity is a rough one, from a coarse k-mesh that avoids the points of high symmetry. Of two sites it is on the one that is lowest at a charge of −1, by 0.11 eV in PBEsol. Its other charges were started only there, and on another site its levels may differ.", "The remaining notes are on the crystal's structure and ground state.", "r²SCAN puts Cu's and Ag's filled d levels too high, so such a compound's gap is typically 0.6 to 1.1 eV too narrow, and can close."], "caution": "Some of these results are doubtful; see the notes after them.", "values": {"host_band_gap_eV": 1.51, "stable_charges": [1, -1], "further_charges_may_be_stable": true, "transition_levels": [{"charges": "+1/-1", "above_valence_band_eV": 0.06, "below_conduction_band_eV": 1.45}]}, "structure": {"cell": {"a": 13.78, "c": 9.332}, "sites": [["Cu", "9b", 0.0347, 0.5964, 0], ["Cu", "9b", 0.0515, 0.1551, 0.6728], ["Hg", "9b", 0.109, 0.3638, 0.9971], ["As", "3a", 0, 0, 0.3093], ["As", "9b", 0.1698, 0.1164, 0.9906], ["S", "9b", 0.0386, 0.6099, 0.754], ["S", "9b", 0.0588, 0.1665, 0.4266], ["S", "9b", 0.11, 0.3448, 0.7197], ["S", "9b", 0.1933, 0.1295, 0.7486]], "relaxed_in": "r²SCAN", "starting_structure": "a measured one from the Crystallography Open Database"}, "ground_state": {"method": "r²SCAN", "program": "our DFT code", "energy_above_hull_meV_per_atom": 29, "magnetic_order": "none"}, "notes_on_the_results": {"notes": ["Those differ slightly, which adds to the error of any difference between the runs, and can by itself fail a check.", "VASP then ran DD-RSH-CAM on three of the defect's structures and on the perfect cell, with the atoms held. Those are the states that were stable in r²SCAN or might become so, and the hybrid hasn't tested any other charge. The valence-band top is the perfect cell's highest level, moved by r²SCAN's step from its k-point to the true top, and the gap of 1.5 eV is DD-RSH-CAM's by our DFT code. These values leave out spin–orbit coupling, which hardly changes the ground state's gap. DD-RSH-CAM's share of exact exchange falls from 100% at short range to 9% at long range, which is the inverse of the crystal's electronic permittivity, and is half way between at 0.4 Å. In our tests DD-RSH-CAM gives Cu₂O its measured gap, but makes those of CuCl, CuBr and CuI 0.5 to 0.8 eV too wide.", "As the Fermi level rises through the gap, the defect's charge goes from +1 to −1. (+1/−1) lies 0.06 eV above the valence-band top and 1.45 eV below the conduction-band bottom. It takes more than one electron at once, but there the charge 0 lies 0.01 eV higher by a hydrogen-like estimate, so near that a negative U isn't shown.", "Counting from the valence-band top, the study from r²SCAN's energies, in HSE06's gap of 1.2 eV, has (0/−1) shallow, about 0.041 eV from the valence-band top by a hydrogen-like model.", "At a charge of −1, its 4 nearest S (at first 2.30 Å away) move by under 0.05 Å on average. At a charge of +1, its 4 nearest S (at first 2.30 Å away) move by up to 0.1 Å outwards and 0.5 Å inwards, and two S have formed a bond of 2.12 Å.", "In DD-RSH-CAM some of the charge is in a band at a charge of 0, so that state is left out.", "At a charge of +1, DD-RSH-CAM leaves a force of 1.1 eV/Å, net of any in the perfect cell, on an atom, so that state might gain up to some tenths of an eV by relaxing.", "These further numbers aren't settled. A state at a charge of 0 isn't counted, since some of the charge is in a band. If it is counted, then by DD-RSH-CAM's own states, at +1, 0 and −1, (0/−1) lies 0.14 eV above the valence-band top. The energy of so spread a hole depends on the cell. At its one k-point, the perfect crystal's highest filled level lies 0.23 eV below the valence-band top, and the hole gains up to 0.17 eV by exchange with itself.", "A charge of 0 came out stable in r²SCAN, and here its energy is only an estimate, so the level that skips it may be false.", "The level (+1/−1) lies so near the valence-band top that the charge +1 may not be stable."], "on_the_method": {"known_error": "This sort of defect wasn't checked systematically, but donors' levels deeper than 0.1 eV were 0.4 eV from measured ones on average, and anion vacancies' 0.2 eV."}}, "run_times": {"this_property": ["Our DFT code, r²SCAN DFPT permittivity and Born charges with their ground state (25 atoms, 100 k-points, further k-points of its own for the field's response): 3.4 min on 16 vCPUs (AMD EPYC).", "Our DFT code, RPA@r²SCAN dielectric matrix at one q-point with its ground state (25 atoms, 1 k-point, 2,134 empty bands, 100 eV screening cutoff): 28 s on 16 vCPUs (AMD EPYC).", "Our DFT code, DD-RSH-CAM single point (25 atoms, 28 k-points): 5.5 min on 16 vCPUs (AMD EPYC).", "Our DFT code, DD-RSH-CAM's screened stand-in single point with band energies (25 atoms, 28 k-points, bands at 2 k-points): 6.5 min on 16 vCPUs (AMD EPYC).", "Our DFT code, HSE06 single point with band energies (25 atoms, 28 k-points, bands at 2 k-points): 4.8 min on 16 vCPUs (AMD EPYC).", "Our DFT code, r²SCAN single point with band energies (25 atoms, 54 k-points, bands at 4 k-points): 15 s on 16 vCPUs (AMD EPYC).", "Our DFT code, r²SCAN DFPT permittivity and Born charges with their ground state (25 atoms, 3×3×3 k-mesh): 11 min on 16 vCPUs (AMD EPYC).", "Our DFT code, r²SCAN DFPT Γ-point phonons with their ground state (25 atoms, 3×3×3 k-mesh): 2.9 min on 16 vCPUs (AMD EPYC).", "pydefect, finite-size charge corrections, 9 runs: 2 to 3 s each on 4 vCPUs, summing to 19 s.", "Its runs, timed or not, include those on the perfect crystal, and the semilocal search for the defect's structures."]}}